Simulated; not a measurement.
{"material": "A free film of monoclinic (P2₁/c) HfO2 with (111) faces, 10 layers of cations thick, at its crystal's own lattice, bare", "series": ["A free film of monoclinic (P2₁/c) HfO2 with (111) faces, at its crystal's own lattice, bare. What changes is the thickness.", "A free film of HfO2 with faces that come from the fluorite cube's {111}, 10 layers of cations thick, at its crystal's own lattice, bare. What changes is the phase and its face.", "A free film of a compound in the phase monoclinic (P2₁/c) with (111) faces, 10 layers of cations thick, at its crystal's own lattice, bare. What changes is the compound."], "method": "Plane-wave PAW DFT in VASP 6.6.1, with static nuclei and a 600 eV cutoff, on a neutral periodic film of Hf40O80 with 14 Å of vacuum and a dipole correction. It was cut from the crystal's r²SCAN+rVV10 structure (indexed on a cell of 5.087, 5.183 and 5.249 Å at 90.0°, 99.3° and 90.0°), with a face of 7.262 × 7.377 Å at 114.9°. Energies are on a 1×2 k-mesh that is shifted off Γ. Levels are on a 2×2 one with Γ, which can miss a band's edge, and so are HSE06's energies, as differences from r²SCAN+rVV10's. One-shot HSE06 is HSE06's energy and levels on r²SCAN+rVV10's orbitals, without self-consistency. There is no vibrational energy, substrate or electrode. The learned potential PET-MAD, with an electrostatic term of ours, relaxed 272 arrangements of a face on 1 cut between the layers of cations, with the inside held, and then 10 whole films. It also relaxed 3 starts made from the forms that like films take at another thickness or strain, in a smaller cell or in a like compound. With steps from PET-MAD, r²SCAN+rVV10 relaxed 1 structure. No larger cell was searched, and no other phase unless this film or a like one fell into it. Every atom was free, with no symmetry. The other functionals' values are single points on that structure and on its crystal's. By our own marks, a film keeps its phase if at most a twentieth of its middle layers' bonds break, as few are new, and as vectors they lie within 0.42 Å of the crystal's on average. A bond that moves by over 1.2 Å counts as broken.", "known_errors": ["r²SCAN+rVV10's bare surface energies, as means over Wulff shapes, against 17 measured on oxides, nearly all by calorimetry on powders: 28% off on average (our mark is 25%), and 7 are too large in size; the changes between them are 79% off (mark 50%), and 37 of 49 go the right way. This missed our marks. The measurements disagree too: monoclinic ZrO2 has 3.45 J/m² by its heat of solution (Radha et al., 2009), and 1.93 by that of adsorbing water (Drazin and Castro, 2015).", "r²SCAN+rVV10's shifts of the outer atoms, against 18 from diffraction on TiO2, Al2O3, MgO and ZnO: 64% off on average (our mark is 40%), and 12 are too large in size; 16 of 18 have the right sign. This missed our marks.", "The crystals' ionisation energies in HSE06, one-shot or self-consistent, against 9 from photoemission on oxides and GaN: 7% off on average (our mark is 10%), and 3 are too large in size; the changes between them are 71% off (mark 50%), and 24 of 27 go the right way. This missed our marks.", "A search with twice the effort, from another seed, found a lower form, by over 0.02 J/m², in 0 of 40 bare films that keep their phase. The largest gain was 0.00 J/m², or 0% of their mean surface energy.", "The records give the forms so found, but a film with no such start may have missed as much.", "In PBEsol, Quantum ESPRESSO's energies for each area differ from VASP's by 1.1% on average, in 82 of our bare films.", "On average over the 348 of our bare HfO2 films that had both, one-shot HSE06 differs from self-consistent HSE06 by 0.3% in the energy for each area, +0.05 eV (+0.6%) in the ionisation energy and +0.13 eV (+2.5%) in the gap.", "Another code, our DFT code, with its own PAW files, puts the polar, antipolar and tetragonal crystals' r²SCAN+rVV10 energies over the monoclinic's within 2.1 meV per cation of VASP's, and within 3.5%."], "thickness_at_the_crystal's_density_nm": 2.81, "r²SCAN+rVV10_phase": "Of the 140 bonds that its middle has as cut, it has broken 0, and it has made 0 new. As vectors they lie 0.01 Å from the crystal's. The coordination there is 6.8. So it keeps its phase.", "energies": {"about": "The film's energy over that of its crystal, for the area of its two faces, so it's their mean.", "surface_energy_J_per_m2": {"r²SCAN+rVV10": 1.73, "r²SCAN": 1.485, "PBEsol": 1.4, "LDA": 1.643, "one-shot HSE06": 1.35, "spread_as_percent_of_the_main_value": 22}, "the_compound's_usual_phase": "monoclinic (P2₁/c)", "the_film's_energy_over_that_phase's_crystal_meV_per_cation": {"r²SCAN+rVV10": 262.3, "r²SCAN": 225.2, "PBEsol": 212.3, "LDA": 249.1, "one-shot HSE06": 204.7}}, "r²SCAN+rVV10_stress": {"about": "The film's stress beyond its crystal's, as the mean of its two faces. It's positive where a face would shrink, and x is along the cell's first axis.", "surface_stress_N_per_m": {"xx": 4.85, "yy": 2.11, "xy": -1.43}}, "levels_eV": {"the_top's_vacuum_over_the_bottom's": {"r²SCAN+rVV10": 0.0, "r²SCAN": 0.0, "PBEsol": 0.0, "LDA": 0.0}, "about_the_edges": "Against the vacuum beside each face. The film's own edges are its last filled and first empty levels, wherever in the film they lie. The crystal's edges are those of the bulk, placed by the mean potential at the middle layers' cations, so they leave out surface states and confinement.", "the_film's_own_edges": {"r²SCAN+rVV10": {"top": {"ionisation_energy": 7.18, "electron_affinity": 2.79}, "bottom": {"ionisation_energy": 7.18, "electron_affinity": 2.79}, "gap": 4.39}, "one-shot HSE06": {"top": {"ionisation_energy": 7.93, "electron_affinity": 2.33}, "bottom": {"ionisation_energy": 7.93, "electron_affinity": 2.33}, "gap": 5.6}}, "the_crystal's_edges": {"r²SCAN+rVV10": {"top": {"ionisation_energy": 7.39, "electron_affinity": 2.84}, "bottom": {"ionisation_energy": 7.39, "electron_affinity": 2.84}, "gap": 4.56}, "one-shot HSE06": {"top": {"ionisation_energy": 8.13, "electron_affinity": 2.37}, "bottom": {"ionisation_energy": 8.13, "electron_affinity": 2.37}, "gap": 5.75}}}, "r²SCAN+rVV10_structure": {"about": "Coordinations are Hoppe's effective ones, with their weighted bond lengths. An anion's charge is Bader's, with its hydrogens'. A face's anions are those down to 1.2 Å under its outer layer of cations.", "space_group_within_0.05_A": "P-1", "its_cut_leaves_two_like_faces": true, "the_crystal": {"coordination": 6.8, "bond_A": 2.125, "bader_charge_e": 2.65, "anions": ["4 O on 3 cations at 2.08 Å, -1.30 e", "4 O on 4 cations at 2.19 Å, -1.35 e"]}, "layers_of_cations_from_the_top": {"coordination": [5.6, 6.7, 6.8, 6.8, 6.8, 6.8, 6.8, 6.7, 6.7, 5.6], "bond_A": [2.1, 2.122, 2.124, 2.125, 2.125, 2.125, 2.125, 2.124, 2.122, 2.1], "bader_charge_e": [2.62, 2.65, 2.65, 2.65, 2.65, 2.65, 2.65, 2.65, 2.65, 2.62]}, "spacings_between_them_A": [2.803, 2.814, 2.812, 2.81, 2.81, 2.81, 2.812, 2.814, 2.803], "their_changes_from_the_crystal's_percent": [-0.3, 0.1, 0.1, 0.0, 0.0, 0.0, 0.1, 0.1, -0.2], "each_face's_anions_and_any_foreign_ones_inside": {"top": ["2 O on 2 cations at 1.99 Å, -1.26 e", "4 O on 3 cations at 2.14 Å, -1.33 e", "2 O on 4 cations at 2.20 Å, -1.34 e"], "bottom": ["2 O on 2 cations at 1.99 Å, -1.26 e", "4 O on 3 cations at 2.14 Å, -1.33 e", "2 O on 4 cations at 2.20 Å, -1.34 e"]}, "cell_A": [[7.262, 0.0, 0.0], [-3.105, 6.691, 0.0], [0.0, 0.0, 41.5]], "fractional_positions": {"O": "0.5179 0.9634 0.8314; 0.1642 0.0668 0.8250; 0.7166 0.6893 0.8233; 0.1409 0.5627 0.8188; 0.3699 0.3912 0.7927; 0.7676 0.2563 0.7915; 0.3036 0.8799 0.7803; 0.9478 0.9852 0.7766; 0.8910 0.6264 0.7646; 0.5366 0.7269 0.7596; 0.0856 0.3666 0.7543; 0.4875 0.2136 0.7498; 0.7243 0.0510 0.7245; 0.1242 0.8925 0.7197; 0.6705 0.5387 0.7150; 0.3303 0.6442 0.7085; 0.2421 0.2774 0.6982; 0.9010 0.3863 0.6923; 0.4491 0.0376 0.6858; 0.8459 0.8745 0.6817; 0.0886 0.7085 0.6568; 0.4861 0.5443 0.6524; 0.0347 0.1979 0.6469; 0.6987 0.3077 0.6403; 0.6023 0.9350 0.6306; 0.2640 0.0436 0.6239; 0.8132 0.6981 0.6188; 0.2100 0.5319 0.6142; 0.4520 0.3664 0.5890; 0.8487 0.1998 0.5844; 0.3974 0.8544 0.5792; 0.0611 0.9642 0.5724; 0.9628 0.5906 0.5630; 0.6270 0.7007 0.5563; 0.1761 0.3561 0.5510; 0.5724 0.1887 0.5465; 0.8146 0.0232 0.5213; 0.2110 0.8556 0.5167; 0.7600 0.5110 0.5115; 0.4244 0.6212 0.5047; 0.3252 0.2473 0.4954; 0.9897 0.3576 0.4886; 0.5387 0.0130 0.4833; 0.9351 0.8454 0.4788; 0.1772 0.6799 0.4535; 0.5736 0.5125 0.4490; 0.1227 0.1679 0.4437; 0.7868 0.2779 0.4370; 0.6887 0.9045 0.4276; 0.3522 0.0142 0.4208; 0.9008 0.6687 0.4156; 0.2976 0.5022 0.4110; 0.5395 0.3367 0.3858; 0.9364 0.1706 0.3812; 0.4856 0.8250 0.3762; 0.1472 0.9335 0.3695; 0.0511 0.5610 0.3597; 0.7149 0.6707 0.3531; 0.2635 0.3243 0.3476; 0.6610 0.1602 0.3432; 0.9037 0.9942 0.3183; 0.3005 0.8312 0.3142; 0.8485 0.4825 0.3077; 0.5074 0.5912 0.3018; 0.4194 0.2245 0.2915; 0.0790 0.3300 0.2850; 0.6252 0.9760 0.2804; 0.0252 0.8177 0.2755; 0.2619 0.6550 0.2502; 0.6639 0.5022 0.2457; 0.2128 0.1418 0.2404; 0.8584 0.2422 0.2355; 0.8016 0.8835 0.2234; 0.4458 0.9888 0.2198; 0.9819 0.6125 0.2085; 0.3795 0.4775 0.2073; 0.6086 0.3060 0.1812; 0.0328 0.1794 0.1768; 0.5852 0.8019 0.1750; 0.2317 0.9053 0.1686", "Hf": "0.4574 0.7104 0.8085; 0.9943 0.7726 0.8069; 0.4562 0.1460 0.8026; 0.0513 0.2599 0.8007; 0.8066 0.3604 0.7420; 0.3762 0.4329 0.7392; 0.8389 0.8345 0.7351; 0.4011 0.9044 0.7323; 0.1697 0.0198 0.6729; 0.7357 0.0939 0.6712; 0.2000 0.4897 0.6676; 0.7656 0.5644 0.6657; 0.5336 0.6769 0.6055; 0.0980 0.7497 0.6034; 0.5637 0.1480 0.5998; 0.1285 0.2218 0.5977; 0.8959 0.3333 0.5377; 0.4610 0.4071 0.5357; 0.9261 0.8048 0.5321; 0.4910 0.8785 0.5300; 0.2587 0.9901 0.4700; 0.8236 0.0638 0.4680; 0.2886 0.4615 0.4643; 0.8537 0.5352 0.4623; 0.6211 0.6467 0.4024; 0.1859 0.7206 0.4002; 0.6516 0.1189 0.3966; 0.2159 0.1918 0.3945; 0.9841 0.3043 0.3343; 0.5496 0.3790 0.3324; 0.0139 0.7748 0.3288; 0.5799 0.8488 0.3271; 0.3484 0.9643 0.2677; 0.9107 0.0342 0.2649; 0.3734 0.4358 0.2608; 0.9428 0.5084 0.2580; 0.6981 0.6088 0.1993; 0.2932 0.7227 0.1974; 0.7551 0.0962 0.1931; 0.2919 0.1582 0.1915"}}, "run_times": ["a crystal's r²SCAN+rVV10 relaxation in VASP, with steps from PET-MAD (12 atoms): 473 s on 16 vCPUs (AMD EPYC).", "a search of the faces with the learned potential PET-MAD, 2 runs (120 atoms): 262 to 299 s each on 16 vCPUs (AMD EPYC, Intel Xeon).", "a film's r²SCAN+rVV10 relaxation in VASP, with steps from PET-MAD, 2 runs (120 atoms): 940 to 2,740 s each on 32 vCPUs (AMD EPYC, Intel Xeon).", "relaxations with the learned potential PET-MAD (120 atoms): 87 s on 8 vCPUs (AMD EPYC).", "a film's single points in VASP, in r²SCAN+rVV10, r²SCAN, PBEsol and the LDA, with Bader's charges by critic2 (120 atoms): 2,462 s on 32 vCPUs (AMD EPYC).", "a film's one-shot HSE06 single point in VASP, after one in r²SCAN+rVV10 (120 atoms): 3,529 s on 32 vCPUs (AMD EPYC).", "a crystal's single points in VASP, in r²SCAN+rVV10, r²SCAN, PBEsol and the LDA, with Bader's charges by critic2 (12 atoms): 330 s on 8 vCPUs (AMD EPYC).", "a crystal's one-shot HSE06 single point in VASP, after one in r²SCAN+rVV10, 2 runs (12 atoms): 135 to 345 s each on 8 vCPUs (AMD EPYC).", "a crystal's single points in VASP, in r²SCAN+rVV10, r²SCAN, PBEsol and the LDA, with Bader's charges by critic2 (12 atoms): 176 s on 16 vCPUs (AMD EPYC)."]}